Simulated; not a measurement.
{"formula": "ThNi", "space_group": "Pnma", "property": "relaxed structure and formation energy", "method": {"name": "r²SCAN", "program": "our DFT code", "known_error": "On alloys and other crystals with few anions or none in our tests, it missed measured formation enthalpies by 0.05 eV per atom and volumes by 1.5% on average. Its competing phases and elements may have used one too. Put on one zero, their energies agreed within 0.13 meV per atom in nine of ten, but about one magnetic run in fifty ended in another state."}, "notes": ["A learned potential took the relaxation's first steps, and DFT finished it. No distortion of lower symmetry was looked for, except any that an order of spins or orbitals brings, so the crystal may be unstable against one.", "The values with spin–orbit coupling rest on a further run, with no atom moved and the spins started along c. All the others leave it out. In our tests on ThN and ThTe, the coupling raised the formation energy by 0.01 eV per atom in our DFT code, but by 0.06 and 0.03 in VASP.", "The hull is built from a list of measured and predicted phases of these elements, in the same method. Most of those were relaxed by a learned potential and then loosely by DFT, which in a few left the potential's cell as it was.", "In our tests the cohesive energies of 22 transition metals missed by 0.4 eV per atom on average, and a compound carries its elements' errors in proportion.", "In our tests the cohesive energies of Th to Cm missed by up to 1 eV per atom.", "The states at the Fermi level are averaged over about 0.1 eV.", "A label such as Th1 counts that element's sites, in the structure's order.", "The formation energy is relative to fcc Th and ferromagnetic fcc Ni.", "Thorium has no stable isotope, so this crystal is radioactive."], "caution": "Some of these results are doubtful; see the notes after them.", "values": {"formation_energy_eV_per_atom": -0.386, "energy_above_hull_meV_per_atom": 0, "cohesive_energy_eV_per_atom": 5.68, "band_gap_eV": 0.0, "states_at_fermi_level_per_eV_per_atom": 0.8, "unenhanced_sommerfeld_coefficient_mJ_per_K2_per_mol_of_atoms": 1.88, "density_g_per_cm3": 11.27, "volume_Å3_per_atom": 21.42, "magnetic_order": "ferromagnetic", "kind_of_order_is_decided_in_this_method": false, "net_moment_μB_per_formula_unit": 0.12, "formation_energy_with_spin_orbit_eV_per_atom": -0.416, "band_gap_with_spin_orbit_eV": 0.0, "states_at_fermi_level_with_spin_orbit_per_eV_per_atom": 0.8, "dimensions_of_bonding": 3, "is_polar": false, "nearest_neighbours_Å": {"Ni–Ni": 2.71, "Th–Ni": 2.88}, "neighbours": {"Th1": "7 Ni at 2.88 to 3.13 Å and 8 Th at 3.67 to 3.75 Å", "Th2": "7 Ni at 2.89 to 3.08 Å and 8 Th at 3.68 to 3.75 Å", "Ni1": "2 Ni at 2.71 Å and 7 Th at 2.88 to 3.13 Å", "Ni2": "2 Ni at 2.71 Å and 7 Th at 2.89 to 3.08 Å"}, "lowest_mixture_of_other_formulas": [{"formula": "Th5Ni6", "space_group": "Cmmm", "share_of_atoms": 0.688, "formation_energy_eV_per_atom": -0.404, "structure_is_from": "Alexandria"}, {"formula": "Th3Ni2", "space_group": "C2/m", "share_of_atoms": 0.312, "formation_energy_eV_per_atom": -0.319, "structure_is_by_analogy": true}], "energy_above_that_mixture_meV_per_atom": -8}, "measured": ["Measured at an unlisted temperature: a = 14.146 Å, b = 4.286 Å and c = 5.702 Å (Acta Crystallographica C 39, 946, 1983; COD 2020033). The relaxed volume is 0.8% smaller. In the measured cell, the relaxed fractional coordinates put every atom within 0.08 Å of its measured place.", "Measured: volume 21.61 Å³/atom (diffraction).", "Measured: volume 21.84 Å³/atom (diffraction)."], "structure": {"cell": {"a": 14.01, "b": 4.272, "c": 5.728}, "sites": [["Th", "4c", 0.0338, 0.25, 0.2474], ["Th", "4c", 0.2838, 0.25, 0.0503], ["Ni", "4c", 0.1044, 0.25, 0.7666], ["Ni", "4c", 0.3554, 0.25, 0.5412]], "relaxed_in": "r²SCAN", "before_relaxation": {"source": "a measured one from the Crystallography Open Database", "space_group": "Pnma", "cell": {"a": 14.146, "b": 4.286, "c": 5.702}, "sites": [["Th", "4c", 0.0344, 0.25, 0.2479], ["Th", "4c", 0.2847, 0.25, 0.0366], ["Ni", "4c", 0.105, 0.25, 0.756], ["Ni", "4c", 0.3543, 0.25, 0.531]]}}, "notes_on_the_results": {"notes": ["Another structure of this formula, one built by analogy with a form of ThCo, in space group Cmcm, lies 1 meV per atom above the crystal, which counts as a tie, and has nearly the same volume.", "The relaxed crystal is itself among the listed phases, one from the Materials Project, and the Materials Project or the COD lists a sample in its space group.", "The magnetic order is undecided, since the lowest states are too close to rank with confidence. DFT often gives a metal weak moments that the real one lacks, so this one's may not be real."]}, "run_times": {"relaxation_and_ground_state": ["Our DFT code, r²SCAN single point (16 atoms, 24 k-points, spin-polarised): 3 s on one H100 GPU.", "Our DFT code, r²SCAN single point, 2 runs (16 atoms): 24 s (140 k-points, light settings) and 6.3 min (288 k-points, spin-polarised) on 4 vCPUs.", "Our DFT code, r²SCAN single point, 8 runs (16 atoms): from 18 s (288 k-points) to 53 s (140 k-points, spin-polarised, light settings) on 16 vCPUs (AMD EPYC), summing to 5.9 min.", "Our DFT code, r²SCAN relaxation (16 atoms, 112 k-points, spin-polarised, 6 steps): 5.0 min on 4 vCPUs (Intel Xeon 6975P-C).", "Our DFT code, r²SCAN single point with band energies (16 atoms, 288 k-points, bands at 152 k-points, spin-polarised): 12 min on 4 vCPUs (Intel Xeon Platinum 8175M).", "Our DFT code, r²SCAN single point with density of states (16 atoms, 64 k-points, 512-point k-mesh for the density of states, spin-polarised): 3.8 min on 4 vCPUs (Intel Xeon 6975P-C).", "Our DFT code, r²SCAN+SOC single point with density of states (16 atoms, 64 k-points, 512-point k-mesh for the density of states): 12 min on 16 vCPUs (AMD EPYC).", "Together these used 6.5 vCPU-hours and 3 s of an H100."]}}